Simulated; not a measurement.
{"formula": "Bi3SbTe6", "space_group": "R-3m", "property": "a dopant's or impurity's charge states, levels and formation energy", "of": {"defect": "O on Te's site", "site": ["Te", "6c", 0, 0, 0.2124]}, "series": ["Guests on Te's site in Bi3SbTe6 (R-3m)", "O on Te's site in different crystals"], "results": {"r²SCAN+rVV10": {"method": {"name": "r²SCAN+rVV10 supercell at one k-point, searched from several starting structures in PBEsol, corrected for its size, and set against HSE06's band edges, with the energies of the states that are stable or nearly so from a larger supercell of 120 atoms at four k-points", "program": "VASP 6.6.1 for the supercells and the alignment of the band edges, and our DFT code for the host's permittivities, gap in HSE06 and competing phases, with our own scripts for the search, the relaxations and the size correction", "known_error": "As it's run here, against 16 measured levels of s and p elements on a site (12 in Si or Ge), this method was 0.09 eV off on average, or 7% of the gap (34% at worst), where guessing mid-gap is 31% off. That passed our mark. It gave no value for 2 more. For impurities of all sorts it missed our pass mark in Ge, since it lacked over a fifth of the levels and it often mistook the change from one guest to another: 29 levels were 24% of the gap off on average, and mostly too high. The tests of the method as it's run here weren't blind: the calculation, and our rules for which values count, were refined after results on those cases had been seen, though nothing was fitted to them. Formation energies were checked only for 8 interstitial 3d metals in Si, and were 0.43 eV (16%) from measured ones on average, and mostly too low.", "formation_energies": "They are VASP's, all raised by 0.13 eV, which is our DFT code's difference from it on single points at a charge of 0, each with its own elements. That is because VASP's PAW files here are lighter."}, "values": {"host_band_gap_in_HSE06_eV": 0.7, "stable_charges": [0], "transition_levels": [], "formation_energy_with_fermi_level_at_valence_band_top_eV": {"0": 1.58, "-1": 2.47, "-2": 3.37}, "formation_energy_with_fermi_level_in_mid_gap_eV": 1.58, "growth_for_these_energies": {"favours_the_defect": "most", "chemical_potentials_from_elements_at_0_K_eV": {"O": -2.2, "Te": 0.0}, "in_equilibrium_with": ["solid Sb₂Te₃ from the Materials Project", "solid Sb₂O₃ from the Materials Project"]}}, "bader_charges": {"method": "Bader's partition of r²SCAN+rVV10's density in our DFT code, on VASP's structures and spins, in units of e. They are usually much smaller than formal charges.", "by_the_cell's_charge": {"0": {"guest": -1.17, "atom_that_it_replaces": -0.43, "nearest_neighbours": [{"element": "Bi", "count": 3, "mean_charge": 1.04, "in_the_perfect_crystal": 0.75}]}}}, "second_code": {"method": "Our DFT code repeated the stable states in r²SCAN+rVV10 as single points on VASP's structures and spins, with its own PAW files and its own energies of the elements. It then searched each for a lower electronic state, with the spin free and the atoms held. The structures, the band edges, any change in a larger supercell and any hydrogen-like estimate are taken from the first calculation, so those aren't checked.", "formation_energy_from_the_elements_in_mid_gap": {"VASP_eV": -0.74, "dft_eV": -0.61, "difference_as_percent": 17.2}, "search_by_charge": {"0": "It found no state more than 0.05 eV lower."}}}, "HSE06": {"method": {"name": "HSE06 supercell at one k-point, with the atoms relaxed from where r²SCAN+rVV10 left them after a search in PBEsol, and corrected for its size, with r²SCAN+rVV10's changes of energy in a larger supercell of 120 atoms at four k-points", "program": "Our DFT code, after the semilocal runs in VASP 6.6.1, with our own scripts for the search, the relaxations and the size correction", "known_error": "As it's run here, against 18 measured levels of s and p elements on a site (13 in Si or Ge), this method was 0.08 eV off on average, or 9% of the gap (36% at worst), and mostly too high, where guessing mid-gap is 32% off. That passed our mark. For impurities of all sorts it missed our pass mark in Ge, since it lacked over a fifth of the levels and it often mistook the change from one guest to another: 30 levels were 24% of the gap off on average, and mostly too high. The tests of the method as it's run here weren't blind: the calculation, and our rules for which values count, were refined after results on those cases had been seen, though nothing was fitted to them."}, "values": {"host_band_gap_eV": 0.72, "stable_charges": [0], "transition_levels": []}}, "DD-RSH-CAM": {"method": {"name": "DD-RSH-CAM supercell at one k-point, with the atoms relaxed from where r²SCAN+rVV10 left them after a search in PBEsol, and corrected for its size, with r²SCAN+rVV10's changes of energy in a larger supercell of 120 atoms at four k-points", "program": "Our DFT code, after the semilocal runs in VASP 6.6.1, with our own scripts for the search, the relaxations and the size correction", "known_error": "As it's run here, against 16 measured levels of s and p elements on a site (13 in Si or Ge), this method was 0.10 eV off on average, or 10% of the gap (42% at worst), and mostly too high, where guessing mid-gap is 31% off. That passed our mark. It gave no value for 2 more. For impurities of all sorts it missed our pass mark in Ge, since it lacked over a fifth of the levels and it often mistook the change from one guest to another: 30 levels were 23% of the gap off on average, and mostly too high. The tests of the method as it's run here weren't blind: the calculation, and our rules for which values count, were refined after results on those cases had been seen, though nothing was fitted to them."}, "values": {"host_band_gap_eV": 0.56, "stable_charges": [0], "transition_levels": []}}}, "agreement": "The functionals r²SCAN+rVV10, HSE06 and DD-RSH-CAM agree that this defect stays neutral, with no donor or acceptor level. These results aren't independent: the hybrids start from r²SCAN+rVV10's structures and spins, or from each other's, and try no other charge, and r²SCAN+rVV10 takes HSE06's band edges.", "formation_energy_from_the_elements_in_mid_gap": {"about": "The guest comes from its element at 0 K, and any atom that it replaces returns to its own, so no compound limits their chemical potentials. The Fermi level is in the middle of HSE06's gap, and each method has its own lowest charge there. The elements have r²SCAN's structures and magnetic orders in each method, but for weak moments and moves worth under 0.05 eV, and any change that r²SCAN found in a larger supercell is added in each. Unless it's noted otherwise, the r²SCAN and rev-vdW-DF2 values are VASP's, shifted by our DFT code's difference from it on single points in r²SCAN. The HSE06 value comes from the same code and supercells as its levels, with no dispersion forces. The rev-vdW-DF2 value comes from single points in VASP on r²SCAN's structures and spins, at each charge within 0.5 eV of the lowest in r²SCAN. HSE06's and rev-vdW-DF2's formation energies haven't been checked against measurements.", "r²SCAN+rVV10": {"program": "VASP, shifted towards our DFT code", "charge": 0, "energy_eV": -0.61}, "HSE06": {"program": "our DFT code", "charge": 0, "energy_eV": -0.41, "by_charge_with_fermi_level_at_valence_band_top_eV": {"0": -0.41}}, "rev-vdW-DF2": {"program": "VASP, shifted towards our DFT code", "charge": 0, "energy_eV": -0.73}, "agreement": {"on_the_sign": "they agree", "spread_eV": 0.32, "spread_as_percent_of_the_mean_size": 55}}, "explaining_quantities": {"about": "These are for the first supercell, and the charges that came out stable, except those whose energy is only an estimate. Each functional relaxes from the last one's structure, and stops once it's predicted to gain under 8 meV more (16 in r²SCAN, after its first step), so distances may be a few hundredths of an Å off its own minimum, or still the last one's. One k-point can split bonds that should be equal, by as much as 6% for a soft centre in a narrow gap, and so a splitting of that size doesn't show a real distortion. A guest's move off its site may be false too. Orbitals are Kohn–Sham ones at the supercell's one k-point, which misses the band edges, and count from that functional's own valence-band top with no correction for the cell's charge, so they aren't transition levels. The nearest atoms needn't all be bonded.", "host_band_edges_on_r²SCAN+rVV10's_structure_with_the_mean_potentials_aligned": {"r²SCAN+rVV10": {"valence_band_top_eV": 0.0, "conduction_band_bottom_eV": 0.53}, "HSE06": {"valence_band_top_eV": -0.16, "conduction_band_bottom_eV": 0.54}}, "host_static_permittivity_in_r²SCAN_principal_values": [25.4, 127.7, 127.7], "r²SCAN+rVV10": {"moments_and_shares": "within VASP's atomic spheres", "nearest_atoms_of_the_replaced_atom_Å": {"Bi": [3.07, 3.07, 3.08]}, "by_charge": {"0": {"nearest_atoms_Å": {"Bi": [2.31, 2.31, 2.33]}, "guest_off_its_site_Å": 1.25, "largest_move_of_a_host_atom_Å": 0.31, "the_cell's_moment_μB": 0, "highest_filled_orbital": {"eV": -0.37, "percent_on_the_guest": 0}, "lowest_empty_orbital": {"eV": 0.75, "percent_on_the_guest": 3}}}}, "HSE06": {"moments_and_shares": "Hirshfeld's and Voronoi's, in our DFT code", "nearest_atoms_of_the_replaced_atom_Å": {"Bi": [3.06, 3.06, 3.06]}, "by_charge": {"0": {"nearest_atoms_Å": {"Bi": [2.3, 2.3, 2.32]}, "guest_off_its_site_Å": 1.25, "largest_move_of_a_host_atom_Å": 0.32, "the_cell's_moment_μB": 0, "highest_filled_orbital": {"eV": -0.35, "percent_on_the_guest": 0}, "lowest_empty_orbital": {"eV": 1.03, "percent_on_the_guest": 5}}}}, "DD-RSH-CAM": {"moments_and_shares": "Hirshfeld's and Voronoi's, in our DFT code", "nearest_atoms_of_the_replaced_atom_Å": {"Bi": [3.07, 3.07, 3.07]}, "by_charge": {"0": {"nearest_atoms_Å": {"Bi": [2.29, 2.29, 2.31]}, "guest_off_its_site_Å": 1.27, "largest_move_of_a_host_atom_Å": 0.33, "the_cell's_moment_μB": 0, "highest_filled_orbital": {"eV": -0.39, "percent_on_the_guest": 0}, "lowest_empty_orbital": {"eV": 0.84, "percent_on_the_guest": 6}}}}}, "structure": {"host": {"relaxed_in": "r²SCAN+rVV10", "relaxed_by": "our DFT code", "cell": {"a": 8.738, "c": 31.27}, "sites": [["Bi", "18h", 0.1658, 0.8342, 0.7317], ["Sb", "6c", 0, 0, 0.3973], ["Te", "3a", 0, 0, 0], ["Te", "6c", 0, 0, 0.2124], ["Te", "9e", 0.5, 0, 0], ["Te", "18h", 0.162, 0.838, 0.5479]], "starting_structure": "an ordered model of a disordered alloy, made by putting other elements into a structure from the Materials Project or the Crystallography Open Database and relaxing it with the learned potential PET-OMat"}, "defect_in_r²SCAN+rVV10": {"supercell_vectors_Å": [[-4.369, -2.523, -10.423], [8.738, 5.045, -10.423], [0.0, -15.135, 0.0]], "the_16_nearest_atoms_from_the_guest_by_charge_Å": {"0": [["Bi", 0.0, -2.22, 0.62], ["Bi", -1.93, 1.11, 0.62], ["Bi", 1.94, 1.12, 0.63], ["Te", 0.01, 2.58, 2.65], ["Te", -2.23, -1.29, 2.66], ["Te", 2.24, -1.29, 2.65], ["Te", -2.05, 3.74, -1.15], ["Te", 2.21, -3.65, -1.16], ["Te", -4.27, -0.07, -1.16], ["Te", -2.19, -3.67, -1.16], ["Te", 2.09, 3.75, -1.16], ["Te", 4.29, -0.06, -1.16], ["Sb", 0.0, 0.0, 4.65], ["Te", -2.2, -1.27, -4.1], ["Te", 0.04, 2.57, -4.1], ["Te", 2.25, -1.26, -4.1]]}}}, "notes": {"on all the methods": ["Charges from +2 to −2 were calculated, in a supercell of 60 atoms whose images lie 11.6 Å apart. There, at one mean-value k-point, away from Γ, VASP relaxed 88 defect structures with PBEsol, and then, with r²SCAN+rVV10, the best at each charge that the defect held. A relaxation stops, often at its first step in the second functional, once it is predicted to gain under 4 meV more in the first or 8 meV in the second (16 after its first step), and that gain is counted. One that runs out of steps may have up to 50 meV left. The size correction (after Kumagai and Oba) uses a static permittivity of 25 to 128 by axis. Of the structures in PBEsol, 12 began from random distortions on the reported site, at charges of 0, −1 and −2. Where PBEsol left other forms near the best there, the lowest few were relaxed in r²SCAN+rVV10 too. Last, two in PBEsol began from the best structure of a nearby charge. That stage found no clearly lower state that is counted. Each of three sites of Te had its own search through the charges. The numbers here are for the site Te2, on which the defect costs least in r²SCAN+rVV10, to within 0.1 eV, in mid-gap. Of the four sites that Te has, only three were calculated.", "The levels on the other sites are only for information, and are from r²SCAN+rVV10's energies in the first supercell, counted from HSE06's valence-band top. On Te3 it costs 0.06 eV more in mid-gap, and has (0/−2) unsettled at 0.56 eV. On Te1 it costs 0.49 eV more in mid-gap, and has (0/−2) unsettled at 0.42 eV. So a lower state on another site may have been missed.", "An electron that might trap itself beside it wasn't sought.", "Only the nearest neighbours are listed, so longer bonds may be left out.", "An element's sites are numbered in the order in which the structure lists them.", "Every value leaves out spin–orbit coupling, which in r²SCAN+rVV10 narrows the host's gap by 0.46 eV (84%).", "The host was relaxed with its symmetry kept. On a coarser k-mesh that both codes took, VASP's gap with the supercell's PAW files differs from our DFT code's in HSE06 by −0.063 eV (−9.0%), and in DD-RSH-CAM by −0.051 eV (−9.0%). The conduction-band bottom is set by our DFT code's gap, so depths below it from VASP's cells would change by as much against VASP's own.", "DD-RSH-CAM's share of exact exchange comes from the electronic permittivity in r²SCAN, and wasn't made self-consistent. Fitted to the screening in the random-phase approximation on r²SCAN's bands, its inverse range is 1.16 Å⁻¹.", "Spin–orbit coupling closes the host's gap in r²SCAN, or nearly does, and may invert its bands, so that gap's change may understate how far the edges move.", "The search can still miss a lower structure. In 91 settled defects of a random sample, twelve further random starting structures at each charge that they held lowered the least energy at some Fermi level by over 0.1 eV in 11, in r²SCAN's first supercell. The median of those falls was 0.4 eV (17% of the gap), and the largest 1.9 eV. Counting unstable charges too, 27 of 424 states fell by over 0.1 eV. This record's values include no such further random structures.", "To scale any error here, 0.1 eV is 14% of this crystal's gap in HSE06. The tests and other runs of ours that the methods' notes cite mostly used earlier builds of the programs."], "on r²SCAN+rVV10": ["Aligned by the mean electrostatic potential, HSE06's valence-band top lies 0.16 eV below r²SCAN+rVV10's, and its conduction-band bottom level with r²SCAN+rVV10's, whose gap is 0.53 eV with the supercell's settings. Unless it is said below, a deep level stays put while those edges move, so its depth changes by that edge's shift.", "With r²SCAN+rVV10, VASP also relaxed the states that are stable or nearly so in a larger supercell, of 120 atoms whose images lie 16.9 Å apart, and corrected them likewise. That changed their energies by −0.17 eV at 0 and −0.13 eV at −1. In that cell they and the perfect crystal were last relaxed with four k-points in place of one, which by itself changed their energies by up to 0.09 eV, except that a state with a trapped or a widely spread carrier kept one, and takes that change from a state without it. The results include those changes, while the structures are the first cell's. Any other charge takes the change of the nearest one that was repeated. Counting from the valence-band top, the first cell alone gave no level in the gap. A still larger cell might move the formation energy by up to as much again, either way.", "The defect is neutral at every Fermi level, with no level in the gap. No negative state was found to be stable in the gap (though the crossing (0/−1) lies only 0.19 eV inside the conduction band).", "At a charge of 0, it has 3 Bi at 2.32 Å, where Te had 3 Bi at 3.06 Å, and lies 1.3 Å off the site.", "These energies put the crystal 1 meV per atom above its competing phases of other formulas, which is within the functional's error, so it is taken as level with them, which narrows the chemical potentials' range or fixes them.", "With the Fermi level at the valence-band top, the formation energy is 2.71 eV at a charge of +2 and 3.15 eV at +1. By these runs those charges are never stable, and in a larger cell the defect may not keep them.", "O₂ is taken as no richer than at 1000 K and 1 bar, and all else is at 0 K.", "At a charge of −1 and −2, where it isn't stable, the last carriers may be the band's own, which only so small a cell holds near the defect.", "The chemical potentials rest on energies at 0 K in r²SCAN+rVV10, by our DFT code, of the elements, the host and any competing phases, each relaxed within its symmetry and searched for lower magnetic states in small cells. Those phases were picked from lists of known and predicted crystals by earlier calculations and learned potentials' estimates, so one may have been missed. Unmeasured cells that seem to be only the host with a little of the guest weren't counted.", "The formation energy depends only on the difference between the two chemical potentials, and other pairs may give the same."], "on HSE06": ["Our DFT code then relaxed the perfect cell and five of the defect's structures in HSE06, on the same lattice but without dispersion forces. The perfect cell's atoms moved by up to 0.04 Å, which gained 0.05 eV, and the defect's structures were given the same moves beforehand. The valence-band top and the gap of 0.72 eV are HSE06's by our DFT code for the crystal's own cell, whose atoms were relaxed likewise, but on a k-mesh and with its symmetry kept. That widened the gap by 0.02 eV.", "At each structure's end our DFT code searched for a lower electronic state, with the net spin free. The atoms were held in that search, so it can miss a state that is lower only once they have moved. For the states that count it found none more than 0.03 eV lower.", "With r²SCAN+rVV10, VASP also relaxed the states that are stable or nearly so in a larger supercell, of 120 atoms whose images lie 16.9 Å apart, and corrected them likewise. That changed their energies by −0.17 eV at 0 and −0.13 eV at −1. In that cell they and the perfect crystal were last relaxed with four k-points in place of one, which by itself changed their energies by up to 0.09 eV, except that a state with a trapped or a widely spread carrier kept one, and takes that change from a state without it. HSE06 wasn't run in that cell, and its energies at those charges are given the same changes. Any other charge takes the change of the nearest one that was repeated.", "The defect is neutral at every Fermi level, with no level found in the gap. No positive state was found to be stable in the gap (though the crossing (+2/0) lies only 0.37 eV inside the valence band). No negative state was found to be stable in the gap (though the crossing (0/−1) lies only 0.22 eV inside the conduction band).", "Counting from the valence-band top, the study from r²SCAN+rVV10's energies, in HSE06's gap of 0.70 eV on r²SCAN's structure, has no level in the gap.", "At a charge of 0, it has 3 Bi at 2.31 Å, where Te had 3 Bi at 3.04 Å, and lies 1.2 Å off the site.", "At a charge of +2 it can rearrange, but the best such structure that was found misses being stable by 0.74 eV where it comes nearest: it has 1 Te at 1.93 Å and 1 Bi at 2.14 Å, where Te had 3 Bi at 3.04 Å (of which 2 Bi are now 4.50 to 5.63 Å away), and lies 3.0 Å off the site.", "The defect's own relaxation in HSE06 gained 0.04 eV at +2, 0.05 eV at +1, 0.01 eV at 0, 0.01 eV at −1 and 0.01 eV at −2."], "on DD-RSH-CAM": ["Our DFT code then relaxed the perfect cell and five of the defect's structures in DD-RSH-CAM, on the same lattice but without dispersion forces. The perfect cell's atoms moved by up to 0.02 Å, which gained 0.01 eV, and the defect's structures were given the same moves beforehand. The valence-band top and the gap of 0.56 eV are DD-RSH-CAM's by our DFT code for the crystal's own cell, whose atoms were relaxed likewise, but on a k-mesh and with its symmetry kept. That hardly changed the gap. DD-RSH-CAM's share of exact exchange falls from 100% at short range to 4% at long range, which is the inverse of the crystal's electronic permittivity, and is half way between at 0.4 Å.", "At each structure's end our DFT code searched for a lower electronic state, with the net spin free. The atoms were held in that search, so it can miss a state that is lower only once they have moved. For the states that count it found none more than 0.03 eV lower.", "With r²SCAN+rVV10, VASP also relaxed the states that are stable or nearly so in a larger supercell, of 120 atoms whose images lie 16.9 Å apart, and corrected them likewise. That changed their energies by −0.17 eV at 0 and −0.13 eV at −1. In that cell they and the perfect crystal were last relaxed with four k-points in place of one, which by itself changed their energies by up to 0.09 eV, except that a state with a trapped or a widely spread carrier kept one, and takes that change from a state without it. DD-RSH-CAM wasn't run in that cell, and its energies at those charges are given the same changes. Any other charge takes the change of the nearest one that was repeated.", "The defect is neutral at every Fermi level, with no level found in the gap. No positive state was found to be stable in the gap (though the crossing (+2/0) lies only 0.47 eV inside the valence band). No negative state was found to be stable in the gap (though the crossing (0/−1) lies only 0.21 eV inside the conduction band).", "Counting from the valence-band top, the study from r²SCAN+rVV10's energies, in HSE06's gap of 0.7 eV, has no level in the gap.", "At a charge of 0, it has 3 Bi at 2.30 Å, where Te had 3 Bi at 3.05 Å, and lies 1.3 Å off the site.", "The defect's own relaxation in DD-RSH-CAM gained 0.05 eV at +2, 0.05 eV at +1, 0.02 eV at 0, 0.02 eV at −1 and 0.02 eV at −2."]}, "run_times": ["HSE06 single point, with a search for lower states, in our DFT code (60 atoms): 933 s on 8 vCPUs (AMD EPYC).", "HSE06 relaxation, with a search for lower states, in our DFT code, 6 runs (60 atoms): 891 to 2,336 s each on 8 vCPUs (AMD EPYC, Intel Xeon).", "HSE06 band edges of the host in our DFT code, 2 runs (20 atoms): 53 to 81 s each on 16 vCPUs (AMD EPYC).", "HSE06 relaxation of the host's own cell in our DFT code (20 atoms): 63 s on 8 vCPUs (AMD EPYC).", "DD-RSH-CAM single point, with a search for lower states, in our DFT code (60 atoms): 1,123 s on 8 vCPUs (AMD EPYC).", "DD-RSH-CAM relaxation, with a search for lower states, in our DFT code, 6 runs (60 atoms): 1,293 to 3,191 s each on 8 vCPUs (AMD EPYC, Intel Xeon).", "DD-RSH-CAM band edges of the host in our DFT code, 2 runs (20 atoms): 98 to 122 s each on 16 vCPUs (AMD EPYC).", "DD-RSH-CAM relaxation of the host's own cell in our DFT code (20 atoms): 223 s on 8 vCPUs (Intel Xeon).", "HSE06 single point of a reference in our DFT code, 2 runs (2 to 3 atoms): 10 to 43 s each on 8 vCPUs (AMD EPYC).", "r²SCAN+rVV10 single point, with a search for lower states, in our DFT code, 2 runs (60 atoms): 100 to 132 s each on 8 vCPUs (AMD EPYC).", "r²SCAN+rVV10 single point of a reference in our DFT code, 2 runs (2 to 3 atoms): 9 to 19 s each on 8 vCPUs (AMD EPYC)."]}